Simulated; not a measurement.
{"formula": "NiAl", "space_group": "Pm-3m", "property": "plasma frequency and Fermi velocity", "method": {"name": "r²SCAN", "program": "The DFT code and BoltzTraP2 26.3.1", "known_error": "In our tests on 28 metals, its plasma frequencies missed the measured ones by 13% in the median and were mostly too high, most of all in the magnets Fe and FeSn, at 1.7 and 2.6 times the measured."}, "notes": ["BoltzTraP2 interpolated the bands from 693 irreducible k-points. The sums over the Fermi surface are at 300 K, without spin–orbit coupling. The plasma frequency is Drude's, unscreened. All electrons are taken to have one mean free path λ, which isn't calculated. Correlations that make electrons heavier are left out."], "caution": "The crystal's structure or ground state is in some doubt; see the notes after the results.", "structure": {"cell": {"a": 2.863}, "sites": [["Ni", "1a", 0, 0, 0], ["Al", "1b", 0.5, 0.5, 0.5]], "relaxed_in": "r²SCAN", "starting_structure": "a calculated one from the Materials Project"}, "values": {"plasma_frequency_eV": 7.31, "rms_fermi_velocity_1e5_m_per_s": 7.8, "resistivity_times_mean_free_path_1e-16_ohm_m2": 7.29}, "ground_state": {"method": "r²SCAN", "program": "dft", "energy_above_hull_meV_per_atom": 0, "magnetic_order": "none"}, "notes_on_the_results": {"notes": ["On their own k-mesh, these sums have 0.39 states per eV and atom at the Fermi level.", "The remaining notes are on the crystal's structure and ground state.", "The crystal's relaxation began in space group P4/mmm with 2 atoms in the primitive cell, and ended within 0.03 Å of the higher symmetry of space group Pm-3m.", "Learned potentials relaxed some other structures of this formula and put them higher, and DFT didn't calculate them, so one may still be lower."]}, "run_times": {"this_property": ["r²SCAN single point with band energies, 3 runs (2 atoms, 1,764 k-points): from 6 s (bands at 693 k-points) to 7 s (bands at 320 k-points) on 4 vCPUs (AMD EPYC), summing to 20 s.", "BoltzTraP2, band interpolation and Boltzmann transport, 2 runs (2 atoms, 2 bands): 9 s (270 irreducible k-points) and 11 s (693 irreducible k-points) on 4 vCPUs (AMD EPYC).", "Together these used 2.7 vCPU-minutes."]}}